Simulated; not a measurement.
{"formula": "ErYO2Se", "space_group": "P3m1", "property": "effective masses", "method": {"name": "r²SCAN without spin–orbit coupling or phonons, as the bare bands' conductivity masses, averaged over each edge's carriers at 300 K", "program": "Our DFT code and BoltzTraP2 26.3.1", "known_error": "We have no test with 4f electrons in the core, and in our tests against HSE06 with spin–orbit coupling, r²SCAN's mean masses were 8% off for the electrons of 12 semiconductors and 13% off for the holes of nine, which were mostly too light."}, "notes": ["A carrier's mass is the harmonic mean over directions.", "The distance to the next band is the least at one k-point, among the states within 0.1 eV of the edge.", "Real 4f levels, which are left out, can lie within the gap, and then take the place of a band edge.", "The remaining notes are on the crystal's structure and ground state.", "Er is calculated as trivalent, with its 4f electrons held in the core, so their moment and levels are left out. Its PAW file is pslibrary's, regenerated with an added f projector that was set by agreement with VASP.", "The gap in r²SCAN is usually too narrow, but the 4f levels that are left out, above all Pr's and Tb's, can really lie inside a wide gap, and make the real one narrower still."], "values": {"electron_mass_mₑ": 0.65, "electron_masses_by_direction_mₑ": {"in the ab plane": 0.6, "along c": 0.8}, "electron_density_of_states_mass_mₑ": 1.0, "effective_density_of_conduction_states_at_300_K_per_cm3": 2.6e+19, "conduction_bottom_at": "K", "distance_to_the_next_conduction_band_eV": 2.2, "hole_mass_mₑ": 0.76, "hole_masses_by_direction_mₑ": {"in the ab plane": 0.53, "along c": 4.9}, "hole_density_of_states_mass_mₑ": 2.0, "effective_density_of_valence_states_at_300_K_per_cm3": 7.3e+19, "valence_top_at": "A", "distance_to_the_next_valence_band_eV": 0.0}, "structure": {"cell": {"a": 3.805, "c": 6.764}, "sites": [["Er", "1a", 0, 0, 0], ["Y", "1b", "1/3", "2/3", 0.4169], ["O", "1a", 0, 0, 0.3305], ["O", "1b", "1/3", "2/3", 0.0799], ["Se", "1c", "2/3", "1/3", 0.71]], "relaxed_in": "r²SCAN", "starting_structure": "a calculated one from the Open Quantum Materials Database"}, "ground_state": {"method": "r²SCAN", "program": "our DFT code", "energy_above_hull_meV_per_atom": 2, "magnetic_order_without_4f_moments": "none"}, "notes_on_the_results": {"notes": ["Two bands meet at the valence top, to within 5 meV."]}, "run_times": {"this_property": ["Our DFT code, r²SCAN single point with band energies, 5 runs (5 atoms, 144 k-points): from 5 s (bands at 84 k-points) to 8 s (bands at 320 k-points) on 4 vCPUs (AMD EPYC), summing to 33 s.", "BoltzTraP2, band interpolation and Boltzmann transport (5 atoms, 3 bands, 478 irreducible k-points): 8 s on 4 vCPUs (AMD EPYC).", "Together these used 2.7 vCPU-minutes."]}}